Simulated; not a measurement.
{"formula": "SmMgIn", "space_group": "P-62m", "property": "optical response and colour of a metal", "method": {"name": "r²SCAN", "program": "our DFT code", "known_error": "In our tests on 21 metals, its reflectance near 633 nm missed the measured one by 4 percentage points in the median, but by 19 to 28 in copper, TiN and AuAl₂, and in an earlier test by 38 in VN."}, "notes": ["The spectrum is that of independent particles, without local fields or spin–orbit coupling. The free electrons' damping isn't calculated, but taken as 0.1 eV. The transitions between bands are smeared by 0.1 eV, and their lifetimes, which would smooth peaks and dips, are left out.", "A reflectance is a flat surface's at normal incidence, and the colour is that of its mirror reflection in daylight. They and ε are means over polarisations. The film is free-standing and has that mean ε, and the sunlight is AM1.5G. The sphere is far smaller than the wavelength, and a value for a range is a mean over photon energy. The dip is the lowest clear local minimum from 390 to 750 nm, and its place is only rough.", "The 4f electrons of Sm are held in the core, so every transition from or to them is missing.", "The remaining notes are on the crystal's structure and ground state.", "Sm is calculated as trivalent, with its 4f electrons held in the core, so their moment and levels are left out. Its PAW file is pslibrary's, regenerated with an added f projector that was set by agreement with VASP."], "caution": "Some of these results are doubtful; see the notes after them.", "values": {"unscreened_plasma_energy_of_free_electrons_eV": null, "polarisation_of_plasmon_and_onset": "none, as they are those of the mean ε", "lowest_plasmon_eV": null, "interband_onset_eV": null, "reflectance_percent": {"450 nm": 51, "550 nm": 62, "633 nm": 58, "650 nm": 58}, "permittivity_at_633_nm": {"ε1": -1.3, "ε2": 24}, "dip_in_reflectance": {"wavelength_nm": 440, "reflectance_percent": 50}, "interband_ε2": {"0.5 eV": 23, "0.75 eV": 35, "1 eV": 41, "1.25 eV": 38, "1.5 eV": 34, "2 eV": 24, "3 eV": 12, "5 eV": 6.5}, "plasmonic_quality_−ε1/ε2_at_633_nm": 0.05, "colour_CIELAB": {"L*": 82, "a*": -6, "b*": 8, "C*": 10}, "sunlight_absorbed_by_an_opaque_piece_percent": 41, "daylight_through_a_10_nm_film_percent": 20, "width_of_hyperbolic_range_eV": 0.0, "absorption_of_a_small_sphere_in_water_um2_per_um3": {"400 to 700 nm": 17, "700 to 1350 nm": 3.6}, "mean_interband_ε2_from_800_to_2500_nm": 36}, "structure": {"cell": {"a": 7.62, "c": 4.721}, "sites": [["Sm", "3f", 0.4319, 0, 0], ["Mg", "3g", 0.7588, 0, 0.5], ["In", "1a", 0, 0, 0], ["In", "2d", "1/3", "2/3", 0.5]], "relaxed_in": "r²SCAN", "starting_structure": "a measured one from the Crystallography Open Database"}, "ground_state": {"method": "r²SCAN", "program": "our DFT code", "energy_above_hull_meV_per_atom": 0, "magnetic_order_without_4f_moments": "none"}, "notes_on_the_results": {"notes": ["In this method it is a semimetal, whose few free carriers depend on how the Fermi level is smeared. Their plasma energy comes out about 1.5 eV (1.1 across c and 2.0 along c), which is too rough to count as a value, and the plasmon gets none either.", "Up to 8 eV, the mean ε₂ of the transitions between bands has a local peak of 41 at 1.0 eV. It is already over 1 at 0.3 eV, the lowest energy that is looked at, so no onset is given.", "At 633 nm, depending on the polarisation, it reflects 59% across c and 55% along c, a contrast of 4 points.", "The absorption of a small sphere of it in water has no strong, clear peak between 0.5 and 5 eV, but rises to 84 μm² per μm³ by 5 eV. The sphere's plasmon needs ε₁ near −3.5 and a small ε₂.", "From 2.82 eV to 2.98 eV, ε₁ is negative for one polarisation and positive for another. But to count as hyperbolic it has to be larger in size than ε₂ in both, and no such range is 0.05 eV wide. Within that stretch it comes nearest at 2.92 eV, where ε is −3.7 + 12i across c and 0.71 + 13i along c.", "The remaining notes are on the crystal's structure and ground state.", "Learned potentials relaxed some other structures of this formula and put them higher, and DFT didn't calculate them, so one may still be lower."]}, "run_times": {"this_property": ["Our DFT code, r²SCAN single point with independent-particle optics (9 atoms, 324 k-points, 81 empty bands): 35 min on 4 vCPUs (AMD EPYC)."]}}